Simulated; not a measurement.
{"formula": "Pu2H2Br3Cl", "space_group": "P3m1", "property": "electric field gradients and quadrupole couplings", "method": {"name": "r²SCAN+rVV10", "program": "dft", "known_error": "In our tests on 74 crystals, none a known magnet or with a U, 83 quadrupole couplings lay typically 10% from the measured ones, but small ones can be far off, and in four salts with nearly degenerate d orbitals Fe's Mössbauer splittings were mostly 1.6 to 3 times too large."}, "notes": ["The gradients are for atoms at rest. Vzz is the tensor's principal value of largest size. A coupling is the size of eQVzz/h, for the isotope's tabulated quadrupole moment Q (Stone, IAEA, INDC(NDS)-0833, 2021). A site's number counts its element's sites in the structure's order.", "Spin–orbit coupling is left out, which can move the gradients at and beside Pu. In our tests it moved some heavy elements' by next to nothing, and Bi's in Bi₂Se₃ by over half.", "The gradients are those of the magnetic state, whose order, uneven filling of the orbitals or slight distortion can give a site a gradient or an asymmetry that the structure's symmetry forbids. Where it makes a site's atoms differ, the largest is given. An NQR line leaves out the hyperfine field of that order, which would split it.", "Our tests had no ²H.", "The remaining notes are on the crystal's structure and ground state.", "A partly filled 5f shell has several states in r²SCAN, and a calculation can end in one that is up to 0.1 eV per atom above the lowest, with another gap and another ranking of the magnetic orders.", "r²SCAN puts the filled 5f levels of plutonium too high and the empty ones too low, so the real gap may be much wider than r²SCAN's, as it was by 1.5 to 2 eV in our tests of three dioxides.", "r²SCAN+rVV10 can choose the wrong magnetic order, or give one to a crystal that really has none."], "caution": "Some of these results are doubtful; see the notes after them.", "structure": {"cell": {"a": 3.919, "c": 13.688}, "sites": [["Pu", "1a", 0, 0, 0], ["Pu", "1a", 0, 0, 0.4877], ["H", "1b", "1/3", "2/3", 0.4898], ["H", "1c", "2/3", "1/3", 1.0016], ["Br", "1b", "1/3", "2/3", 0.1422], ["Br", "1b", "1/3", "2/3", 0.858], ["Br", "1c", "2/3", "1/3", 0.6308], ["Cl", "1c", "2/3", "1/3", 0.3608]], "relaxed_in": "r²SCAN+rVV10", "starting_structure": "a calculated one from the Open Quantum Materials Database"}, "values": {"sites": {"Pu1": {"Vzz_1e21_V_per_m2": null}, "Pu2": {"Vzz_1e21_V_per_m2": null}, "H1": {"Vzz_1e21_V_per_m2": -0.49, "asymmetry": 0.01, "isotope": "2H", "quadrupole_coupling_size_MHz": 0.034, "highest_NQR_line_MHz": 0.026}, "H2": {"Vzz_1e21_V_per_m2": -0.5, "asymmetry": 0.11, "isotope": "2H", "quadrupole_coupling_size_MHz": 0.034, "highest_NQR_line_MHz": 0.027}, "Br1": {"Vzz_1e21_V_per_m2": 4.54, "asymmetry": 0.31, "isotope": "79Br", "quadrupole_coupling_size_MHz": 33.9, "highest_NQR_line_MHz": 17.2}, "Br2": {"Vzz_1e21_V_per_m2": 4.83, "asymmetry": 0.12, "isotope": "79Br", "quadrupole_coupling_size_MHz": 36.0, "highest_NQR_line_MHz": 18.1}, "Br3": {"Vzz_1e21_V_per_m2": 3.41, "asymmetry": 0.39, "isotope": "79Br", "quadrupole_coupling_size_MHz": 25.5, "highest_NQR_line_MHz": 13.1}, "Cl": {"Vzz_1e21_V_per_m2": 0.66, "asymmetry": 0.38, "Vzz_axis": "at 29° to its shortest bond (to Pu)", "isotope": "35Cl", "quadrupole_coupling_size_MHz": 1.3, "highest_NQR_line_MHz": 0.665}}}, "ground_state": {"method": "r²SCAN+rVV10", "program": "dft", "energy_above_hull_meV_per_atom": 0, "magnetic_order": "antiferromagnetic", "kind_of_order_is_decided_in_this_method": false}, "notes_on_the_results": {"notes": ["In 10²¹ V/m², Vzz comes out as +14.6 (asymmetry 0.58) at Pu1 and −20.8 (asymmetry 0.42) at Pu2. That isn't given as a value, since the f shell may be partly filled, and this calculation can't be relied on for which of its orbitals are filled.", "By Löwdin's projections, Cl's p orbital along the axis of Vzz holds 1.77 electrons, and the two across it 1.77 each on average. These counts move charge from anions to cations, so they compare only between sites with like neighbours, and to about 0.03 electron. In our tests an imbalance of under 0.2 electron followed the gradient poorly.", "The remaining notes are on the crystal's structure and ground state.", "The ground state's moments on plutonium are the spins alone, without the orbital moments that spin–orbit coupling brings. The real moments on plutonium, and their order, may be quite different, or they may vanish.", "The magnetic order is undecided, since the lowest states are too close to rank with confidence.", "The gap depends on the order: in r²SCAN+rVV10 and on the same k-points, another state, with a net moment of 10.0 μB per formula unit, has a gap that is 0.15 eV narrower.", "In its magnetic order, a distortion shifts atoms by up to 0.01 Å, which is averaged out in the structure that is given."]}, "run_times": {"this_property": ["r²SCAN+rVV10 single point with electric field gradients (16 atoms, 144 k-points, spin-polarised): 3.1 min on 16 vCPUs (Intel Xeon).", "r²SCAN+rVV10 single point (16 atoms, 144 k-points, spin-polarised): 1.8 min on 16 vCPUs (Intel Xeon).", "Together these used 78 vCPU-minutes."]}}